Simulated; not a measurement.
{"material": "amorphous Sb₁₆Te₄₄Se₄₀", "family": "selector and phase-change alloys", "design": {"base": "Te", "second": "Sb", "second_percent": 16, "third": "Se", "third_percent": 40, "fourth": null, "fourth_percent": 0}, "nominal_atomic_percent": {"Sb": 16.0, "Se": 40.0, "Te": 44.0}, "method": "One cell of this glass. A learned potential (a NEP) made a melt of about 100 atoms at 1400 K. The DFT code then cooled it on r²SCAN+rVV10's own forces, from 1200 to 300 K at 14 K/ps under 0.3 GPa, at Γ, with large-core PAW datasets, a cutoff of 300 eV, a smearing of 0.15 eV, steps of 10 fs and a loose convergence of the electrons. It then relaxed the atoms and the volume at 0 K, with its usual datasets. One cell's values scatter about the glass's. The load was chosen to bring six trial glasses near their measured densities when a learned potential cooled them. So fast a quench leaves more disorder than a real glass has, and the composition may really crystallise or unmix. The DFT code calculated the cells in r²SCAN+rVV10 at Γ, without spin. A cell counts as relaxed if no force is over 0.15 eV/Å. A learned potential proposes how the ions follow a strain or a field, and directions in which it slides are pinned. That can leave one cell's modulus a fifth too high. The moduli are Voigt's averages, an upper bound. Neighbours are counted within 0.4 Å of the sum of their covalent radii but not across four-membered rings, and their means are over the atoms. The mean bond length averages each kind of bond's median. The formation energy is from the elements' crystals, in the same build and at the same cutoff but on their own k-meshes, with no correction. The electrons' responses are plain r²SCAN's. ε∞ and the Born charges are by perturbation theory, on a shifted 2×2×2 mesh. The spectrum is the DFT code's, of independent electrons on a 2×2×2 mesh, with the empty bands raised by HSE06's shift. Tauc's line is fitted where α is 100,000 to 400,000 per cm. The index is at 1550 nm, from that spectrum alone. The index leaves out the defects' absorption, below the Tauc gap or under 0.25 eV in r²SCAN. From that cut up to the foot of the range of Tauc's fit, or to 0.2 eV above the cut if that is higher, ε₂ is capped by a curve of Tauc's form, (1 − cut/E)², which is scaled to meet the spectrum there, so that ε₂ falls to zero with no step. That shape is a choice. The cut, and the share of ε₂ that the cap keeps, are the whole glass's. A nearly gapless cell's index can be a fifth from the others'. In plain r²SCAN this cell's gap is 0.70 eV at Γ, but 0.51 eV on the spectrum's mesh, so a gap at Γ overstates its band gap.", "check_against_measurements": "None of these values has been checked against measurements.", "atoms_in_the_cell": {"Sb": 16, "Se": 40, "Te": 44}, "density_g_per_cm3": 5.284, "youngs_modulus_gpa": null, "mean_coordination": 2.34, "mean_bond_length_angstrom": 2.689, "formation_energy_ev_per_atom": 0.01, "refractive_index": 3.849, "tauc_gap_ev": null, "bulk_modulus_gpa": null, "shear_modulus_gpa": null, "electronic_dielectric_constant": 14.619, "hse06_gap_between_levels_at_gamma_ev": 1.042, "failures": ["It gave no ions' response. The learned potential, which proposes the ions' moves, kept sliding into other minima."], "structure_relaxed_by_dft": {"cubic_cell_side_angstrom": 14.991, "positions_angstrom": {"Sb": [[9.52, 2.659, 11.884], [3.054, 12.917, 4.543], [5.872, 1.41, 12.984], [14.461, 11.553, 1.649], [11.984, 13.87, 14.836], [7.759, 2.635, 7.208], [3.638, 14.369, 10.181], [10.777, 1.552, 2.315], [13.514, 10.461, 12.309], [0.475, 1.59, 10.88], [11.234, 6.315, 14.572], [13.452, 3.42, 13.643], [1.954, 10.094, 10.727], [13.109, 13.183, 5.674], [0.877, 10.227, 5.576], [5.289, 10.462, 3.977]], "Se": [[1.373, 0.857, 14.397], [13.485, 10.783, 4.513], [4.0, 12.251, 8.672], [5.452, 11.094, 12.555], [13.343, 5.197, 0.568], [7.151, 2.967, 3.097], [9.684, 14.647, 0.982], [11.34, 1.799, 6.319], [11.894, 12.045, 1.686], [1.259, 12.741, 6.406], [10.785, 12.655, 12.847], [6.664, 12.224, 1.834], [2.841, 6.236, 6.467], [10.94, 2.939, 14.072], [14.691, 4.109, 5.523], [3.094, 5.38, 4.329], [3.376, 5.735, 11.613], [7.654, 9.605, 4.83], [6.681, 1.34, 9.788], [2.198, 10.734, 3.273], [9.33, 9.004, 13.304], [8.953, 3.325, 1.568], [14.499, 12.216, 14.005], [5.086, 8.371, 2.334], [7.386, 3.578, 13.068], [5.222, 1.131, 0.486], [7.964, 14.801, 13.095], [1.453, 8.426, 8.747], [2.048, 14.533, 2.745], [14.872, 11.557, 9.979], [1.503, 0.228, 8.909], [13.435, 14.968, 11.516], [14.183, 1.254, 4.814], [5.027, 8.933, 13.43], [11.207, 10.698, 7.287], [0.48, 8.772, 12.453], [10.886, 8.745, 3.273], [13.824, 7.134, 6.611], [13.333, 14.463, 3.457], [4.039, 9.52, 6.128]], "Te": [[9.971, 10.992, 9.515], [2.801, 6.684, 0.365], [9.54, 0.617, 4.725], [7.944, 14.282, 10.557], [1.76, 4.304, 7.869], [0.587, 5.197, 3.504], [14.607, 8.746, 1.083], [10.484, 0.795, 8.53], [9.978, 6.504, 2.453], [6.843, 8.946, 0.543], [6.252, 9.381, 7.548], [6.702, 13.496, 5.954], [4.52, 0.061, 6.743], [4.812, 8.072, 9.692], [11.205, 6.181, 6.421], [4.194, 12.85, 13.878], [14.102, 9.457, 8.244], [8.848, 8.431, 9.037], [7.199, 8.418, 11.392], [5.246, 5.304, 0.307], [12.129, 9.0, 14.773], [6.616, 11.918, 9.089], [13.657, 3.082, 9.285], [8.362, 5.121, 5.757], [10.088, 5.153, 10.544], [14.452, 1.821, 0.765], [10.299, 12.698, 5.738], [6.635, 6.257, 7.679], [12.485, 14.046, 9.347], [8.897, 11.386, 14.058], [11.725, 4.927, 4.064], [1.478, 5.273, 13.402], [3.258, 2.675, 14.86], [14.24, 7.856, 4.076], [12.386, 6.316, 11.66], [5.224, 2.598, 5.921], [2.044, 13.191, 12.17], [14.613, 5.564, 9.946], [3.425, 3.717, 10.086], [7.169, 4.125, 9.521], [1.655, 1.666, 4.032], [8.862, 10.342, 2.632], [6.234, 5.361, 2.933], [6.791, 14.34, 3.265]]}}, "notes_on_the_results": {"why_null": "Values of tauc_gap_ev that aren't known to be sound are left out. Values of youngs_modulus_gpa, bulk_modulus_gpa and shear_modulus_gpa that aren't known to be sound are left out."}, "run_times": ["melt and quench on a learned NEP in LAMMPS, and an anneal on PET-MAD-S 1.6, of which only 4 hot melts are used here, 6 runs (100 atoms): 721 to 1,204 s each on 4 vCPUs (AMD EPYC, Intel Xeon).", "r²SCAN+rVV10 dynamics in the DFT code, for one of a quench's four stages, 16 runs (100 atoms): 164 to 312 s each on one H100.", "r²SCAN+rVV10 relaxation, 4 runs (100 atoms): 186 to 720 s each on 8 vCPUs (AMD EPYC, Intel Xeon).", "r²SCAN optical spectrum and HSE06 levels in the DFT code, 4 runs (100 atoms): 125 to 385 s each on 16 vCPUs (AMD EPYC, Intel Xeon).", "r²SCAN+rVV10 elastic constants in the DFT code, with the ions' moves proposed by the learned potential PET-MAD-S 1.6, 4 runs (100 atoms): 268 to 476 s each on 16 vCPUs (AMD EPYC, Intel Xeon).", "r²SCAN response to a field in the DFT code, 3 runs (100 atoms): 23 to 24 s each on one H100.", "r²SCAN+rVV10 force constants in the DFT code, along moves proposed by the learned potential PET-MAD-S 1.6, 2 runs (100 atoms): 150 to 173 s each on 16 vCPUs (AMD EPYC).", "r²SCAN+rVV10 force constants in the DFT code, with no result: 132 s on 16 vCPUs (AMD EPYC)."]}